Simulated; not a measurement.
{"formula": "V2Mn3Al3", "space_group": "Immm", "property": "plasma frequency and Fermi velocity", "method": {"name": "r²SCAN", "program": "The DFT code and BoltzTraP2 26.3.1", "known_error": "In our tests on 28 metals, its plasma frequencies missed the measured ones by 13% in the median and were mostly too high, most of all in the magnets Fe and FeSn, at 1.7 and 2.6 times the measured."}, "notes": ["BoltzTraP2 interpolated the bands from 430 irreducible k-points. The sums over the Fermi surface are at 300 K, without spin–orbit coupling. The plasma frequency is Drude's, unscreened. All electrons are taken to have one mean free path λ, which isn't calculated. Correlations that make electrons heavier are left out.", "These are the figures of the magnetic order that is given, and can change much with that order.", "The remaining notes are on the crystal's structure and ground state.", "r²SCAN can give a metal moments that are too large, or that the real one lacks, and can choose the wrong order.", "r²SCAN's large moments on Mn made several metals' volumes over 5% too large in our tests."], "structure": {"cell": {"a": 3.235, "b": 4.128, "c": 16.518}, "sites": [["V", "4i", 0, 0, 0.2562], ["Mn", "2a", 0, 0, 0], ["Mn", "4j", 0.5, 0, 0.3753], ["Al", "2c", 0.5, 0.5, 0], ["Al", "4j", 0.5, 0, 0.1274]], "relaxed_in": "r²SCAN", "starting_structure": "a calculated one from the Alexandria database"}, "values": {"plasma_frequency_eV": 3.08, "rms_fermi_velocity_1e5_m_per_s": 3.36, "resistivity_times_mean_free_path_1e-16_ohm_m2": 19.3, "lowest_plasma_frequency_eV": 0.84, "highest_plasma_frequency_eV": 4.16, "resistivity_times_mean_free_path_along_best_axis_1e-16_ohm_m2": 11.9, "resistivity_times_mean_free_path_along_worst_axis_1e-16_ohm_m2": 189}, "ground_state": {"method": "r²SCAN", "program": "dft", "energy_above_hull_meV_per_atom": 30, "magnetic_order": "antiferromagnetic"}, "notes_on_the_results": {"notes": ["The plasma frequency is 4.16 eV along a, 3.24 along b and 0.84 along c, with a root mean square of 3.08. On their own k-mesh, these sums have 0.44 states per eV and atom at the Fermi level.", "The resistivity times λ is 11.9 × 10⁻¹⁶ Ω m² along a, 15.2 along b and 189 along c, with a harmonic mean of 19.3."]}, "run_times": {"this_property": ["r²SCAN single point with band energies, 5 runs (16 atoms, 480 k-points, spin-polarised): from 21 s (bands at 80 k-points) to 84 s (bands at 320 k-points) on 16 vCPUs (AMD EPYC), summing to 4.0 min.", "BoltzTraP2, band interpolation and Boltzmann transport, 3 runs (16 atoms, 18 bands): from 4 s (80 irreducible k-points) to 7 s (430 irreducible k-points) on 4 vCPUs (AMD EPYC), summing to 16 s.", "Together these used 66 vCPU-minutes."]}}